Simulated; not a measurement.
{"formula": "Ca2RuB10", "space_group": "Pbam", "property": "relaxed structure and formation energy", "method": {"name": "r²SCAN", "program": "dft", "known_error": "On alloys and other crystals with few anions or none in our tests, it missed measured formation enthalpies by 0.05 eV per atom and volumes by 1.5% on average. Its competing phases and elements may have used any of our builds. Put on one zero, their energies agreed within 0.13 meV per atom in nine of ten, but about one magnetic run in fifty ended in another state."}, "notes": ["A learned potential took the relaxation's first steps, and DFT finished it. No distortion of lower symmetry was looked for, except any that an order of spins or orbitals brings, so the crystal may be unstable against one.", "The hull is built from a list of measured and predicted phases of these elements, in the same method. Most of those were relaxed by a learned potential and then loosely by DFT, which in a few left the potential's cell as it was.", "In our tests the cohesive energies of 22 transition metals missed by 0.4 eV per atom on average, and a compound carries its elements' errors in proportion.", "The states at the Fermi level are averaged over about 0.1 eV.", "A label such as B1 counts that element's sites, in the structure's order.", "The formation energy is relative to fcc Ca, hcp Ru and α-rhombohedral B.", "Our list of phases has no other structure of this formula, so none was compared.", "The calculation leaves out spin–orbit coupling, which is strong on Ru, and can change or remove the moments, and with them the order and any gap.", "r²SCAN can give a metal moments that are too large, or that the real one lacks, and can choose the wrong order."], "values": {"formation_energy_eV_per_atom": -0.37, "energy_above_hull_meV_per_atom": 104, "cohesive_energy_eV_per_atom": 5.94, "band_gap_eV": 0.0, "states_at_fermi_level_per_eV_per_atom": 0.22, "unenhanced_sommerfeld_coefficient_mJ_per_K2_per_mol_of_atoms": 0.51, "density_g_per_cm3": 3.51, "volume_Å3_per_atom": 10.52, "magnetic_order": "antiferromagnetic", "kind_of_order_is_decided_in_this_method": true, "net_moment_μB_per_formula_unit": 0.0, "dimensions_of_bonding": 3, "is_polar": false, "nearest_neighbours_Å": {"B–B": 1.66, "Ru–B": 2.21, "Ca–B": 2.91}, "neighbours": {"Ca": "20 B at 2.91 to 3.08 Å and 2 Ru at 3.11 Å", "Ru": "8 B (2 at 2.21, 4 at 2.23 and 2 at 2.24 Å) and 4 Ca at 3.11 Å", "B1": "4 B (1 at 1.68, 1 at 1.75 and 2 at 1.78 Å), 1 Ru at 2.21 Å and 4 Ca (2 at 2.95 and 2 at 3.01 Å)", "B2": "4 B (1 at 1.69, 1 at 1.76 and 2 at 1.79 Å), 1 Ru at 2.24 Å and 4 Ca (2 at 2.98 and 2 at 2.99 Å)", "B3": "5 B (1 at 1.68, 3 at 1.75 and 1 at 1.76 Å) and 4 Ca (2 at 2.96 and 2 at 2.97 Å)", "B4": "4 B at 1.66 to 1.79 Å, 1 Ru at 2.23 Å and 4 Ca at 2.91 to 3.08 Å"}, "shortest_distances_of_other_pairs_Å": {"Ca–Ca": 3.85}, "lowest_mixture_of_other_formulas": [{"formula": "CaB6", "space_group": "Pm-3m", "share_of_atoms": 0.757, "formation_energy_eV_per_atom": -0.477, "structure_is_from": "the Materials Project"}, {"formula": "Ca2Ru3B5", "space_group": "C2", "share_of_atoms": 0.208, "formation_energy_eV_per_atom": -0.466, "structure_is_by_analogy": true}, {"formula": "Ca2Ru7B8", "space_group": "P4_2/m", "share_of_atoms": 0.035, "formation_energy_eV_per_atom": -0.455, "structure_is_by_analogy": true}], "energy_above_that_mixture_meV_per_atom": 104}, "structure": {"cell": {"a": 5.698, "b": 11.454, "c": 4.191}, "sites": [["Ca", "4g", 0.2055, 0.3633, 0], ["Ru", "2b", 0, 0, 0.5], ["B", "4h", 0.0524, 0.1913, 0.5], ["B", "4h", 0.1178, 0.5445, 0.5], ["B", "4h", 0.1415, 0.698, 0.5], ["B", "8i", 0.2169, 0.119, 0.1982]], "relaxed_in": "r²SCAN", "before_relaxation": {"source": "a calculated one from the Alexandria database", "space_group": "Pbam", "cell": {"a": 5.717, "b": 11.491, "c": 4.199}, "sites": [["Ca", "4g", 0.2092, 0.3644, 0], ["Ru", "2b", 0, 0, 0.5], ["B", "4h", 0.0542, 0.1917, 0.5], ["B", "4h", 0.1171, 0.5446, 0.5], ["B", "4h", 0.1392, 0.698, 0.5], ["B", "8i", 0.2185, 0.1193, 0.1978]]}}, "run_times": {"relaxation_and_ground_state": ["The learned potential PET-MAD, first guess at the structure, which DFT may not use (26 atoms): 12 s on 4 vCPUs (Intel Xeon).", "r²SCAN single point, 2 runs (26 atoms): 23 s (120 k-points, light settings) and 29 s (32 k-points, spin-polarised) on 4 vCPUs (Intel Xeon).", "r²SCAN single point, 14 runs (spin-polarised): from 9 s (26 atoms, 162 k-points, light settings) to 2.2 min (52 atoms, 180 k-points) on 16 vCPUs, summing to 7.4 min.", "r²SCAN relaxation, 3 runs (spin-polarised): from 30 s (26 atoms, 140 k-points, 6 steps) to 53 s (52 atoms, 96 k-points, 5 steps) on 16 vCPUs, summing to 2.1 min.", "r²SCAN single point with band energies (52 atoms, 180 k-points, bands at 94 k-points, spin-polarised): 98 s on 16 vCPUs (AMD EPYC).", "Together these used 3.0 vCPU-hours."]}}